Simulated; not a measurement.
{"step": "Si• + H₂O → Si–OH + H", "site": "a dangling bond on Si, backed by three Si", "place": "0.5 Å into the Si from interface 2, the lower (001) face of Si under HfSiO₄", "stack": "HfSiO₄ on Si(001)", "series": ["a molecule that passivates one dangling bond and frees an H atom (at H126, a dangling bond on Si, backed by three Si) in a stack of HfSiO₄ on Si(001), by the molecule", "the step X• + H₂O → X–OH + H (X is the site's own atom), at the dangling bonds in a stack of HfSiO₄ on Si(001)"], "model": "The clean cell has 234 atoms and is 10.9 × 10.9 Å in the plane. It repeats 17 Å of Si and 16 Å of amorphous HfSiO₄, with no vacuum. The cell is a periodic stack of 17 Å of Si(001), at its own r²SCAN lattice in the plane, and 16 Å of amorphous HfSiO₄, of about 5.5 g/cm³. The channel's two faces have 24 Si–O and 4 Si–H bonds, and 2 Si–Si between their own atoms. The film has just enough oxygen to close every shell. The learned potentials NEP89 and PET-MAD melted the film and cooled it over about 160 ps, with restraints that kept the faces' chosen bonds, the layers and a small dipole, and kept it from crystallising. It was chosen from several such quenches for a clean gap and a weak field in the channel, in r²SCAN. r²SCAN made and undid 24 defects in it, to let it settle, and relaxed its atoms and its period. A real interface has many local structures, and this is only one model.", "method": "Plane-wave PAW DFT in our DFT code, with waves that fade out about a cutoff of 510 eV and end at 561, the one k-point (¼, ¼, ¼) and 0.01 eV of Gaussian smearing. A model of springs sketched routes for this step, with its possible partners and the sides from which they meet. PET-MAD and another learned potential followed those, and proposed 8 routes. The meta-GGA r²SCAN took a single point at each one's top, and relaxed the ends of the lowest 5, with all atoms free in a fixed lattice. It ran a climbing-image nudged elastic band of five inner images on 4 of them, and the one with about the lowest top is given, with a preference for the named bonds and for low ends. The screened hybrid HSE06 then relaxed that route's ends and band again. The values in the double range-separated hybrid HISS and the long-range corrected hybrid LC-ωPBE are single points on HSE06's structures. The values in r²SCAN+rVV10 and the GGA RPBE are single points on r²SCAN's structures. The periodic images of each stage's fitted dipole are removed by this study's own model of layered dielectrics. Every functional's start, top and end were solved with a search for lower electronic states. This is one step at one site of one model, and another mechanism can be lower. The energies have no vibrations, tunnelling or temperature.", "known_errors": "Against 10 measured activation energies of H₂'s reaction with dangling bonds and of the H's loss, with zero-point terms, HSE06 was 0.35 eV off on average (16% of their size). That missed our marks, but beat predicting no change between like cases. The others' mean misses were: HISS 0.36 eV (17%), r²SCAN 0.39 eV (18%). At the Si and Ge of a channel, its barriers counted from H₂ in the gas were on average 0.33 eV too low (21%), and its energies to free an H atom 0.48 eV too high (18%). Some of the measured barriers count from H₂ dissolved in the oxide, which could move that first error by 0.1 eV (6%) either way. Those are all in Si, SiGe, SiC or SiO₂, and no other material's, passivant's or step's energy was checked. In 162 cases drawn at random, a wider search from another seed found a top over 0.1 eV lower in r²SCAN for 11, by up to 1.05 eV (65% of its barrier). In 124 cases, VASP's r²SCAN barrier on the same structures differed by 0.01 eV on average (0.9%). A site alone was relaxed once from the clean stack's structure, with no search for lower forms. ", "notes": ["In HSE06 and r²SCAN the H that is given off ends bonded to Si15, and not as a free atom.", "In HSE06 and r²SCAN the program warned that an end may lie above its minimum, which would make the barrier from it too low.", "In HSE06 the path passes a well of at least 0.61 eV, so it is more than one step, and only one of its tops was climbed.", "In HSE06 the path dips at least 0.53 eV under its start on that side of the top, so the barrier from that dip is higher.", "In r²SCAN the path passes a well of at least 0.37 eV, so it is more than one step, and only one of its tops was climbed.", "In r²SCAN the path dips at least 0.06 eV under its start on that side of the top, so the barrier from that dip is higher.", "In r²SCAN the path dips at least 0.37 eV under its end on that side of the top, so the barrier from that dip is higher."], "conventions": "The reaction energy is the end's less the start's. Each is this route's own local minimum, with the reactants or the products side by side, and their lowest form can lie well under it. Atoms keep their numbers in the clean stack, but for added ones and the site's own H, which follow those, and z runs across the layers. Each near atom is given in one periodic image, so a bond may cross the cell's edge. An IAO charge is an atom's charge in our DFT code's intrinsic atomic orbitals.", "bonds_in_HSE06": {"broken": ["Si15–Si23", "O235–H237"], "formed": ["Si8–O235", "Si15–H237"]}, "barrier_eV": {"HSE06": 0.93, "HISS": 1.02, "LC-ωPBE": 1.0, "r²SCAN": 0.86, "r²SCAN+rVV10": 0.85, "RPBE": 0.9}, "reverse_barrier_eV": {"HSE06": 1.11, "HISS": 1.25, "LC-ωPBE": 1.23, "r²SCAN": 1.1, "r²SCAN+rVV10": 1.07, "RPBE": 1.04}, "reaction_energy_eV": {"HSE06": -0.17, "HISS": -0.23, "LC-ωPBE": -0.23, "r²SCAN": -0.25, "r²SCAN+rVV10": -0.22, "RPBE": -0.14}, "eV over the neutral dangling bond alone and H₂O in the gas": {"start": {"HSE06": -0.02, "HISS": -0.05, "LC-ωPBE": -0.03, "r²SCAN": -0.22, "r²SCAN+rVV10": -0.44, "RPBE": 0.32}, "top": {"HSE06": 0.92, "HISS": 0.97, "LC-ωPBE": 0.97, "r²SCAN": 0.63, "r²SCAN+rVV10": 0.42, "RPBE": 1.22}, "end": {"HSE06": -0.19, "HISS": -0.28, "LC-ωPBE": -0.26, "r²SCAN": -0.47, "r²SCAN+rVV10": -0.66, "RPBE": 0.18}}, "agreement_of_the_functionals": {"spread_of_the_barrier": "0.17 eV, or 18% of HSE06's barrier", "all_give_the_reaction_energy_one_sign": true}, "paths": {"HSE06": {"distance_along_it_angstrom": [0.0, 2.06, 4.03, 5.98, 7.65, 9.07, 10.42], "uncorrected_energy_eV": [0.0, 0.01, 0.08, -0.53, 0.94, 0.02, -0.18], "lengths_angstrom": {"Si8–O235": [2.77, 2.77, 2.06, 1.7, 1.71, 1.63, 1.64], "Si15–Si23": [2.35, 2.36, 2.35, 2.36, 2.39, 2.45, 3.16], "Si15–H237": [2.92, 3.97, 3.82, 3.63, 2.53, 1.66, 1.52], "O235–H237": [0.96, 0.97, 0.97, 0.96, 1.39, 2.42, 3.0]}}, "r²SCAN": {"distance_along_it_angstrom": [0.0, 3.26, 5.79, 7.82, 9.34, 11.39, 13.53], "uncorrected_energy_eV": [0.0, 0.11, -0.06, 0.86, -0.23, -0.62, -0.25], "lengths_angstrom": {"Si8–O235": [2.76, 2.04, 1.88, 1.71, 1.64, 1.63, 1.64], "Si15–Si23": [2.36, 2.36, 2.39, 2.38, 2.74, 2.37, 3.11], "Si15–H237": [2.96, 3.82, 3.53, 2.82, 1.55, 2.99, 1.52], "O235–H237": [0.97, 0.98, 0.98, 1.4, 2.85, 2.54, 3.0]}}}, "hydrogen's_vibrations_in_r²SCAN": {"moving_atoms_with_all_others_held": ["H237"], "harmonic_modes_per_cm": {"start": [349, 1167, 3634], "top": ["1172i", 348, 509], "end": [583, 695, 1954]}, "zero_point_energy_to_add_eV": {"barrier": {"H": -0.266, "D": -0.188}, "reverse_barrier": {"H": -0.147, "D": -0.104}, "reaction_energy": {"H": -0.119, "D": -0.084}}}, "rates": {"about": "Estimates as (kT/h) exp(−barrier/kT), with any zero-point term above, and with no entropy or tunnelling. They are for atoms that already lie as at that end, so the supply of a reactant isn't in them. A barrier under 0.15 eV has none, nor has a path with no top between its ends, or an end that is held or that lies over a dip. The isotope ratio is from the harmonic partition functions of the modes above. An error of 0.1 eV is a factor of 18 at 125 °C, and of 6 at 400 °C.", "forward at 125 °C": {"log10_per_second": {"r²SCAN": 5.4, "r²SCAN+rVV10": 5.5, "RPBE": 4.9}, "spread_in_decades": 0.6, "rate_over_that_with_D_for_every_moving_H": 8.7}, "forward at 400 °C": {"log10_per_second": {"r²SCAN": 8.7, "r²SCAN+rVV10": 8.8, "RPBE": 8.4}, "spread_in_decades": 0.4, "rate_over_that_with_D_for_every_moving_H": 3.4}, "reverse at 125 °C": {"log10_per_second": {"HSE06": 0.7, "HISS": -1.0, "LC-ωPBE": -0.8}, "spread_in_decades": 1.7, "rate_over_that_with_D_for_every_moving_H": 3.2}, "reverse at 400 °C": {"log10_per_second": {"HSE06": 5.9, "HISS": 4.9, "LC-ωPBE": 5.0}, "spread_in_decades": 1.0, "rate_over_that_with_D_for_every_moving_H": 2.0}}, "electrons_in_HSE06": {"gap of Si, eV": 1.13, "start": {"iao_charges": {"O235": -0.77, "H236": 0.39, "H237": 0.38, "Si8": 0.02}, "hirshfeld_spins": {"Si8": 0.53}, "localised orbitals over the valence edge of Si": [{"eV": 0.11, "spin": "up", "filling": 1.0, "largest_shares": {"Si8": 0.4}}, {"eV": 1.44, "spin": "down", "filling": 0.0, "largest_shares": {"Si8": 0.19, "Si5": 0.04, "Si22": 0.03}}]}, "top": {"iao_charges": {"O235": -0.73, "H236": 0.4, "H237": 0.06, "Si8": 0.45}, "hirshfeld_spins": {"H237": 0.36, "O235": 0.15, "Si8": 0.09, "Si15": 0.07}, "localised orbitals over the valence edge of Si": [{"eV": 0.58, "spin": "up", "filling": 1.0, "largest_shares": {"H237": 0.41, "O235": 0.13}}]}, "end": {"iao_charges": {"O235": -0.83, "H236": 0.39, "H237": -0.08, "Si8": 0.57}, "hirshfeld_spins": {"Si23": 0.43, "Si15": 0.07}, "localised orbitals over the valence edge of Si": [{"eV": 0.95, "spin": "down", "filling": 0.0, "largest_shares": {"Si23": 0.35, "Si15": 0.06}}]}}, "ends_in_HSE06": {"start": [{"atom": "O235", "bonds_angstrom": {"H237": 0.962, "H236": 0.965}, "bond_angles_degrees": [104.4]}, {"atom": "H236", "bonds_angstrom": {"O235": 0.965}}, {"atom": "H237", "bonds_angstrom": {"O235": 0.962}}, {"atom": "Si8", "bonds_angstrom": {"Si15": 2.323, "Si16": 2.33, "Si5": 2.38}, "bond_angles_degrees": [105.0, 111.7, 112.8]}], "end": [{"atom": "O235", "bonds_angstrom": {"H236": 0.969, "Si8": 1.64}, "bond_angles_degrees": [117.1]}, {"atom": "H236", "bonds_angstrom": {"O235": 0.969}}, {"atom": "H237", "bonds_angstrom": {"Si15": 1.517}}, {"atom": "Si8", "bonds_angstrom": {"O235": 1.64, "Si16": 2.345, "Si15": 2.353, "Si5": 2.4}, "bond_angles_degrees": [105.2, 106.9, 107.3, 110.7, 112.3, 113.9]}]}, "near_atoms_in_HSE06_angstrom": {"start": {"H237": [-0.44, -0.7, -0.44], "O235": [0.43, -0.36, -0.22], "H236": [1.01, -0.75, -0.88], "Si8": [-0.46, 1.9, 1.1], "Si15": [-1.41, 0.09, 2.2], "O125": [-2.52, -1.43, -0.7], "Si7": [-3.01, -1.02, 0.82], "O173": [1.21, -2.34, -2.02], "O188": [-1.62, 1.7, -2.69], "O121": [3.39, -0.77, -0.58], "O159": [0.86, 0.81, -3.32], "Si14": [1.49, -2.61, 2.11], "Si24": [0.04, -1.3, 3.46], "O124": [-0.39, -3.67, -0.36], "Si3": [3.3, -1.58, 0.85], "Si140": [-0.73, 0.8, -3.67], "Si16": [1.36, 2.77, 2.27], "Si199": [0.03, -3.49, -1.89], "O200": [-1.34, -0.72, -3.65], "Si5": [-2.23, 3.47, 0.85], "Hf225": [-2.85, -1.82, -2.6], "O130": [-1.27, -3.05, -2.75], "O123": [-2.7, 3.41, -0.7], "Si211": [1.95, 2.02, -3.4], "Si6": [0.28, -4.3, 1.01], "Si182": [2.13, -2.29, -3.36], "O234": [1.32, 3.39, -2.84], "Si23": [-2.74, 1.36, 3.67], "O216": [3.44, -1.27, -3.25], "Hf145": [-3.17, 2.91, -2.6], "Si22": [0.01, 4.12, 3.65]}, "top, those over 0.1 Å from the start": {"H237": [0.0, 0.0, 0.0], "O235": [0.05, 1.33, -0.41], "H236": [-0.55, 1.53, -1.17]}, "end, those over 0.1 Å from the start": {"H237": [-0.08, -0.9, 0.64], "O235": [0.2, 1.84, -0.54], "H236": [-0.44, 1.95, -1.26], "Si8": [-0.37, 1.95, 0.99], "Si15": [-0.96, -0.22, 1.67], "O125": [-2.67, -1.52, -0.74]}}, "other_routes_in_r²SCAN": ["Its top lies 0.15 eV over the given one's.", "Its top lies 0.00 eV over the given one's.", "Its top lies 0.00 eV over the given one's."], "run_times": ["r²SCAN relaxation in our DFT code (234 atoms): 97 s on 16 vCPUs (AMD EPYC).", "r²SCAN single point with a search for lower states in our DFT code, 2 runs (233 to 234 atoms): 160 to 191 s each on 16 vCPUs (AMD EPYC).", "sketches of the reaction's routes from a model of springs: 6 s on 2 vCPUs (AMD EPYC).", "searches for saddles and their ends with a learned potential, and not DFT (236 atoms): 271 s on one shared H100.", "r²SCAN single point in our DFT code, 8 runs (236 atoms): 86 to 418 s each on 16 vCPUs (AMD EPYC, Intel Xeon).", "r²SCAN relaxation of a reaction's end in our DFT code, 19 runs (233 to 236 atoms): 240 to 1,914 s each on 16 vCPUs (AMD EPYC, AMD EPYC 9755, Intel Xeon, Intel Xeon 6975P-C).", "search of the reaction's routes with the learned potential PET-MAD (236 atoms): 1,210 s on 16 vCPUs (AMD EPYC).", "r²SCAN elastic band in our DFT code, 4 runs (236 atoms): 1,964 to 3,304 s each on 32 vCPUs (AMD EPYC).", "r²SCAN relaxation of a reaction's end in our DFT code (236 atoms): 16 s on one H100.", "r²SCAN single point with a search for lower states in our DFT code, 3 runs (236 atoms): 14 to 15 s each on one H100.", "HSE06 relaxation in our DFT code (234 atoms): 419 s on 16 vCPUs (AMD EPYC).", "HSE06 single point with a search for lower states in our DFT code (234 atoms): 46 s on one H200.", "HSE06 relaxation of a reaction's end in our DFT code, 3 runs (233 to 236 atoms): 922 to 1,929 s each on 16 vCPUs (AMD EPYC, Intel Xeon Platinum 8488C).", "HSE06 elastic band in our DFT code (236 atoms): 12,778 s on 32 vCPUs (AMD EPYC).", "HSE06 single point with a search for lower states in our DFT code, 3 runs (236 atoms): 44 to 46 s each on one H100.", "HSE06 single point with a search for lower states in our DFT code (233 atoms): 1,873 s on 32 vCPUs (AMD EPYC 9755).", "HISS single point with a search for lower states in our DFT code, 4 runs (234 to 236 atoms): 57 to 94 s each on one H100.", "HISS single point with a search for lower states in our DFT code (233 atoms): 1,496 s on 32 vCPUs (Intel Xeon).", "RPBE single point with a search for lower states in our DFT code, 3 runs (236 atoms): 13 to 14 s each on one H100.", "RPBE single point with a search for lower states in our DFT code, 2 runs (233 to 234 atoms): 123 to 140 s each on 16 vCPUs (AMD EPYC).", "r²SCAN+rVV10 single point with a search for lower states in our DFT code, 3 runs (236 atoms): 15 s each on one H100.", "r²SCAN+rVV10 single point with a search for lower states in our DFT code, 2 runs (233 to 234 atoms): 168 to 193 s each on 16 vCPUs (AMD EPYC).", "LC-ωPBE single point with a search for lower states in our DFT code, 3 runs (236 atoms): 87 to 104 s each on one H100.", "LC-ωPBE single point with a search for lower states in our DFT code (234 atoms): 92 s on one H200.", "LC-ωPBE single point with a search for lower states in our DFT code (233 atoms): 4,840 s on 32 vCPUs (AMD EPYC 9755).", "r²SCAN displacements of hydrogen in our DFT code, 3 runs (236 atoms): 353 to 928 s each on 16 vCPUs (AMD EPYC, Intel Xeon Platinum 8488C)."]}